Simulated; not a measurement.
{"formula": "HfB2O5", "space_group": "P2_1/c", "property": "elastic stiffness", "method": {"name": "r²SCAN, from the stresses under strains of about 1% with the atoms relaxed, at 0 K", "program": "dft", "known_error": "In our tests of r²SCAN on semiconductors and insulators without moments, the bulk modulus was typically 6% from the measured one (167 crystals), and the shear modulus 4%, mostly too high (57)."}, "notes": ["The constants are the independent ones, in Voigt's notation, with x along a and y in the plane of a and b.", "The first three moduli are a polycrystal's, as Hill's means of Reuss's and Voigt's bounds, and they give the sound speeds and the Debye temperature. The hydrostatic bulk modulus is a single crystal's, in the limit of zero pressure. The minimum conductivity is Cahill's estimate of what vibrations alone would carry in the same solid fully disordered, at high temperature, and isn't the crystal's.", "An elastically stable crystal can still have unstable vibrations.", "The values leave out spin–orbit coupling.", "The remaining notes are on the crystal's structure and ground state.", "The gap in r²SCAN is typically 20 to 30% too narrow, by our tests."], "structure": {"cell": {"a": 4.384, "b": 6.906, "c": 8.97, "beta": 90.72}, "sites": [["Hf", "4e", 0.0012, 0.1123, 0.1707], ["B", "4e", 0.4643, 0.0869, 0.6664], ["B", "4e", 0.4727, 0.7293, 0.5764], ["O", "4e", 0.2132, 0.5903, 0.8206], ["O", "4e", 0.2315, 0.5971, 0.532], ["O", "4e", 0.3051, 0.1551, 0.8082], ["O", "4e", 0.3294, 0.6047, 0.1503], ["O", "4e", 0.3471, 0.2217, 0.5547]], "relaxed_in": "r²SCAN", "starting_structure": "a calculated one from the Materials Project"}, "values": {"bulk_modulus_GPa": 240, "shear_modulus_GPa": 147, "young_modulus_GPa": 367, "poisson_ratio": 0.25, "elastically_stable": true, "elastic_constants_GPa": {"C11": 420, "C12": 146, "C13": 110, "C22": 470, "C23": 159, "C33": 462, "C44": 159, "C55": 138, "C66": 134, "C15": -28.0, "C25": -1.1, "C35": -27.6, "C46": -10.0}, "density_g_per_cm3": 6.85, "hydrostatic_bulk_modulus_GPa": 237, "bulk_modulus_bounds_GPa": [237, 242], "shear_modulus_bounds_GPa": [146, 149], "universal_anisotropy_index": 0.11, "bulk_over_shear_modulus": 1.63, "young_moduli_along_x_y_z_GPa": [361, 384, 394], "linear_compressibilities_along_x_y_z_per_TPa": [1.66, 1.14, 1.42], "longitudinal_sound_speed_km_per_s": 7.98, "transverse_sound_speed_km_per_s": 4.64, "mean_sound_speed_km_per_s": 5.15, "debye_temperature_K": 751, "minimum_lattice_thermal_conductivity_W_per_m_K": 2.3}, "measured": ["Measured: bulk modulus 223 GPa (single crystal, synchrotron single-crystal X-ray diffraction in a diamond anvil cell)."], "ground_state": {"method": "r²SCAN", "program": "dft", "energy_above_hull_meV_per_atom": 0, "magnetic_order": "none"}, "run_times": {"this_property": ["r²SCAN relaxation in a fixed cell for the elastic constants, 9 runs (32 atoms, 72 k-points): from 21 s to 40 s (both of those: 5 steps) on 16 vCPUs (AMD EPYC), summing to 4.4 min."]}}